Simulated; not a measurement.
{"formula": "BaFeF4", "space_group": "Cmc2_1", "property": "relaxed structure and ground state", "method": {"name": "PBEsol", "program": "dft", "in_general": "The crystal is relaxed with density functional theory in a plane-wave PAW code, using PBEsol, a GGA functional, with spin. DFT starts from a learned potential's guess (PET-MAD or PET-OMat) where that lies near the starting structure, and from the starting structure too where the guess goes far. A few collinear magnetic orders are tried wherever a moment survives, and the relaxation keeps the starting symmetry unless such an order lowers it. All this is at 0 K, for perfectly ordered crystals, without zero-point energy, spin–orbit coupling, a Hubbard U or long-range dispersion forces."}, "structure": {"cell": {"a": 4.267, "b": 14.849, "c": 5.608}, "sites": [["Ba", "4a", 0, 0.1505, 0], ["Fe", "4a", 0, 0.412, 0.0347], ["F", "4a", 0, 0.0845, 0.5354], ["F", "4a", 0, 0.3022, 0.2402], ["F", "4a", 0, 0.3239, 0.763], ["F", "4a", 0, 0.4688, 0.3889]], "relaxed_in": "PBEsol", "starting_structure": "a measured one from the Crystallography Open Database", "before_relaxation": {"space_group": "Cmc2_1", "cell": {"a": 4.24, "b": 14.873, "c": 5.834}, "sites": [["Ba", "4a", 0, 0.1508, 0], ["Fe", "4a", 0, 0.4135, 0.0412], ["F", "4a", 0, 0.0799, 0.5474], ["F", "4a", 0, 0.3011, 0.239], ["F", "4a", 0, 0.331, 0.7636], ["F", "4a", 0, 0.4689, 0.3755]]}}, "values": {"volume_Å3_per_atom": 14.8, "density_g_per_cm3": 5.03, "formation_energy_eV_per_atom": -2.86, "band_gap_eV": 0.36, "least_direct_gap_eV": 0.36, "magnetic_order": "antiferromagnetic", "net_spin_moment_μB_per_formula_unit": 0.0, "largest_atomic_spin_moment_μB": 3.25}, "measured": ["Measured at an unlisted temperature: a = 4.240 Å, b = 14.873 Å and c = 5.834 Å (Averdunk and Hoppe, Zeitschrift für anorganische und allgemeine Chemie 559, 111, 1988; COD 1539611). The relaxed volume is 3.4% smaller. In the measured cell, the relaxed fractional coordinates put every atom within 0.11 Å of its measured place."], "notes_on_the_results": {"notes": ["Relaxed BaFeF₄: space group Cmc2_1, 12 atoms in the primitive cell, 14.80 Å³ per atom, 5.03 g/cm³", "Neighbours: Ba has 11 F at 2.62 to 3.49 Å and 2 Fe at 3.50 Å [2 more F at 4.07 Å]. Fe has 6 F at 1.95 to 2.16 Å [FeF₆ octahedron, uneven bonds, angles 78 to 106°]. F1 has 2 Fe at 2.13 Å (177° apart) and 3 Ba (1 at 2.78, 1 at 3.16 and 1 at 3.49 Å). F2 has 1 Fe at 2.00 Å and 3 Ba (1 at 2.62 and 2 at 2.68 Å). F3 has 1 Fe at 2.01 Å and 3 Ba (2 at 2.62 and 1 at 2.90 Å). F4 has 2 Fe at 1.95 and 2.16 Å (138° apart) and 2 Ba at 2.84 Å. The shortest Fe–Fe distance is 3.83 Å.", "Formation energy: −2.860 eV per atom, from bcc Ba (space group Im-3m), hcp Fe (space group P6_3/mmc, antiferromagnetic in PBEsol, unlike the real metal; PBEsol puts this form 37 meV per atom lower than bcc Fe) and F₂ molecules.", "Magnetism: antiferromagnetic, with no net moment. Spins are opposed in all of the Fe–Fe pairs at 3.83 Å and in all at 4.27 Å. The spins form alternating (112) layers, 2.3 Å apart. The pairs that F bridges at over 140° are Fe–F–Fe at 4.27 Å (177°), all opposed. The moments within atomic spheres, whose radii are about 0.4 of each atom's shortest bond and so grow with it, are Fe ±3.25, F2 ±0.05, F3 ±0.05, F4 ±0.03 μB.", "This is the lowest state found from nine collinear starts. On the structure relaxed from parallel spins, rougher runs with fewer k-points give the states these energies in meV per Fe, by the share of Fe–Fe pairs that are opposed: this order (all at 3.83 Å, all at 4.27 Å and half at 5.98 Å), −48; half at 3.83 Å, all at 4.27 Å and half at 5.98 Å, −41; none at 3.83 Å, all at 4.27 Å and half at 5.98 Å, −38; all at 3.83 Å, none at 4.27 Å and none at 5.98 Å, −10.5; parallel, 0. With each relaxed and with the full k-points, this state lies 49 meV per Fe below parallel spins. The list leaves out further states, from −10.4 up. In the list, the states at −10.5 and 0 are metals.", "Band gap (PBEsol): 0.36 eV, direct. That is in the zone of the magnetic cell, which is twice as large as the crystal's primitive cell and folds its bands."]}, "run_times": {"this_calculation": ["PBEsol single point, 9 runs: from 11 s (12 atoms, 135 k-points, spin-polarised, light settings) to 59 s (24 atoms, 72 k-points, spin-polarised, light settings) on 4 vCPUs (AMD EPYC), summing to 3.1 min.", "PBEsol single point, 6 runs (spin-polarised): from 13 s to 38 s (both of those: 24 atoms, 72 k-points, light settings) on 16 vCPUs, summing to 2.4 min.", "PBEsol relaxation, 2 runs (spin-polarised): 22 s (24 atoms, 54 k-points, 7 steps) and 29 s (12 atoms, 200 k-points, 10 steps) on 16 vCPUs.", "PBEsol single point with band energies, 2 runs (24 atoms, 120 k-points, spin-polarised): 52 s (bands at 137 k-points) and 54 s (bands at 35 k-points) on 16 vCPUs (AMD EPYC).", "Together these used 92 vCPU-minutes."]}}